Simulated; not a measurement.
{"property": "capture of carriers at a defect's level", "host": "zinc-blende GaP", "formula": "GaP", "space_group": "F-43m", "defect": "Ni on a site of Ga", "symbol": "Ni_Ga", "level": "(0/-1)", "series": ["Capture at the levels of Ni_Ga in zinc-blende GaP", "Capture at the (0/-1) level of Ni_Ga in zinc-blende GaP, alone and with a neighbouring defect", "Capture at the (0/-1) level of defects on a site of Ga in zinc-blende GaP", "Capture at the (0/-1) level of Ni on a cation's site, in several hosts"], "method": "Every value is calculated by DFT, and not measured, in our plane-wave PAW DFT code. Each is under its method's name: the screened hybrid HSE06; DD-r²SCAN, which is r²SCAN with a share of 1/ε∞ = 0.107 of unscreened exact exchange; the middle-range hybrid HISS; or plain r²SCAN, whose gap is too narrow. The cell has 216 sites, on r²SCAN's lattice, with one mean-value k-point and smooth cutoffs centred on 360 eV (HSE06 and HISS) and 480 eV (DD-r²SCAN and r²SCAN). Each charge's start came from a search of many sites, shapes and spins in r²SCAN and HSE06. HSE06 relaxed those starts. To find two states that a downhill path joins, one charge's structure is then given the other charge and relaxed. Each method relaxed both states at those spins, and followed each along the line through the minima, with closed shells kept unpolarised. Lower electronic states were searched for at both minima's structures, and not at the other points. The points take a looser SCF tolerance than the default, which moved a test's energy by under 0.2 meV. Where the carrier leaves its orbital on the defect, the difference of the two curves is extended as a straight line. Levels have Kumagai and Oba's correction (Phys. Rev. B 89, 195205), and count from that method's own band edges. The ions beyond the cell are added, as a second vibration that a point charge displaces, to the relaxation energies, Huang–Rhys factors, light, barriers and cross-sections. Cross-sections follow Alkauskas, Yan and Van de Walle (Phys. Rev. B 90, 075202), on each method's anharmonic curves. All take HSE06's electron–phonon coupling with the bands within 26 meV of the edge, uncorrected for the cell's charge, and a point charge's Sommerfeld factor at HSE06's harmonic mean mass. That analysis is by our own code. There is no spin–orbit coupling, dispersion term, vibrational entropy or narrowing of the gap by vibrations.", "lab_check": {"result": "This kind missed most of the marks that were set before it was compared with measurements. Only its levels passed. The figures are HSE06's, mostly for Si, Ge and GaN, and no gate oxide or silicon nitride was checked.", "levels": "Passed in HSE06 and DD-r²SCAN, and missed in the other two. 55 of 57 were found, and missed by 0.13 eV on average (10% of the gap), and by up to 0.67. DD-r²SCAN's missed by 0.13, HISS's by 0.18 and r²SCAN's by 0.28. Differences within a host missed by 0.14 eV, which is 90% of their mean size, though those over 0.2 eV had the right sign in 93% of pairs. The only three in oxides (Ga₂O₃ and ZnO) were all about 0.4 eV too shallow (34 to 71% of their depth). HSE06's gaps of GaN and AlN are 8% too narrow, and the other hybrids' 5 to 16% too wide. Oxides' gaps may be further off.", "relaxation_energies": "Missed. 20 were too large by 0.17 eV on average (53% of the measured mean), as an offset and not a factor, and the other hybrids' were larger still. In GaN about 0.07 eV of that comes from how the measured ones are defined. Changes within a host were good to 28%, and those over 0.1 eV had the right sign in 96% of pairs. Ten phonon energies were 37% too low, largely as they leave out the ions beyond the cell.", "light": "Missed. All 16 energies were too low, by 0.45 eV on average (17%; DD-r²SCAN's missed by 12% and HISS's by 11%) and by up to 1.3 in ZnO, though changes over 0.2 eV within a host all had the right sign. Ten widths in GaN were within 11% on average, but their order was unreliable.", "cross_sections": "Missed badly. 30 of 44 got a value. The 16 that release under three times their relaxation energy were off by a median factor of 10, and by up to 10⁵. The other 14 were off by a median factor of about 6,000, and by up to 10¹⁰ or more, nearly all too low, as were all 7 at attractive centres.", "barriers": "Missed. The cross-sections' own had a value for only 11, which missed by 0.02 eV on average, or as much as their size. Of the 16 classical barriers on the curves, 8 were under 0.1 eV, and the rest were 0.12 to 2.3 eV. So a high barrier or a small cross-section here doesn't show that the real capture is slow."}, "known_error": "A random sample, of 69 levels of 25 defects, was repeated in HSE06 in a cell about twice as large, at one k-point. In gaps over 2 eV the levels moved by 0.3% of the gap on average, the relaxation energies by 1.5% of their mean and the barriers by 5% of theirs. In narrower gaps those were 1.3%, 7% and 27%, the last mostly in a few cases. Cross-sections typically moved under twofold, but at worst by over 10⁵ (in Ge). By the later, fuller set of those repeats, about one in nine distances between the minima, and one in seven Huang–Rhys factors, moved by 10% or more. Searching 26 crossings in all coordinates changed their barriers by about 20% of their mean, and lowered 5 by over 0.1 eV. In a small cell, VASP's HSE06 repeated 172 sums of the two relaxation energies to 0.3% of their mean in the wider gaps, and to 0.5% in the narrower. In one more it ended in another electronic state, and was 55% higher. A barrier that rests on an extended curve is rough. Searching 47 defects again, with three times the random moves, found a state that was over 0.1 eV lower at 5 of their 154 stable charges (3%), all in oxides.", "definitions": "Q is the mass-weighted distance along the straight line from the higher charge's minimum (x = 0) to the lower's (x = 1). A charge's relaxation energy is its energy at the other's structure above its own minimum. Its phonon energy is from the cell's curvature along Q about that minimum, and its Huang–Rhys factor counts the phonons in its relaxation. A barrier on the curves is the least classical energy at which the two states meet, with the carrier at its band's edge. Tunnelling or a crossing off the line can make a real activation energy far lower, and a repulsive centre's field adds to it. Marcus's is (released − λ)²/4λ, for the mean relaxation energy λ, where the two are within twofold. A capture is inverted if it releases more than the final charge's relaxation energy. Light's energies are vertical ones, between the level and that band's edge. They're given where they lie in the gap and both charges keep the carrier on the defect, and don't show that it glows. A width is at half height, for a Gaussian. It takes one vibration along the line for all those in the cell, and so is narrower than they would give wherever soft and stiff ones both take part. A cross-section is for direct capture by many phonons alone, into one final structure, and is the coefficient over √(3kT/m), with the density-of-states mass. It leaves out capture through excited or hydrogen-like states, other vibrations, Auger capture and light, so a real one can be far larger. The carrier is taken to be in its band, though many oxides trap holes by themselves. A host's atom between the sites, with an empty site beside it, has sometimes just swung aside by about 1 Å, with its bonds whole. A small v is a vacancy.", "notes_with_values_in_HSE06_unless_they_name_another_method": ["Some of these results are doubtful; see the notes after them."], "band_gap_eV": {"HSE06": 2.26, "DD-r²SCAN": 2.35, "HISS": 2.54, "r²SCAN": 1.85}, "level_above_valence_band_eV": {"HSE06": 0.34, "DD-r²SCAN": 0.48, "HISS": 0.25, "r²SCAN": 0.45}, "distance_between_the_minima_u½Å": {"HSE06": 1.84, "DD-r²SCAN": 1.8, "HISS": 1.86, "r²SCAN": 1.79}, "longest_move_of_an_atom_Å": {"HSE06": 0.15, "DD-r²SCAN": 0.14, "HISS": 0.14, "r²SCAN": 0.11}, "part_of_each_relaxation_energy_from_ions_beyond_the_cell_eV": 0.02, "states": [{"charge": 0, "net_spin_μB": 3, "structure_in_HSE06": "One Ni lies on a 4-fold site of Ga, with 4 P at 2.28 Å.", "relaxation_energy_eV": {"HSE06": 0.17, "DD-r²SCAN": 0.16, "HISS": 0.18, "r²SCAN": 0.14}, "phonon_energy_meV": {"HSE06": 19, "DD-r²SCAN": 19, "HISS": 19, "r²SCAN": 18}, "Huang_Rhys_factor": {"HSE06": 8.1, "DD-r²SCAN": 7.8, "HISS": 8.5, "r²SCAN": 7.2}}, {"charge": -1, "net_spin_μB": 2, "structure_in_HSE06": "One Ni lies on a 4-fold site of Ga, with 4 P at 2.31 Å.", "relaxation_energy_eV": {"HSE06": 0.18, "DD-r²SCAN": 0.17, "HISS": 0.15, "r²SCAN": 0.15}, "phonon_energy_meV": {"HSE06": 20, "DD-r²SCAN": 20, "HISS": 20, "r²SCAN": 19}, "Huang_Rhys_factor": {"HSE06": 8.4, "DD-r²SCAN": 8.1, "HISS": 6.7, "r²SCAN": 7.4}}], "electron_capture": {"reaction": "Ni_Ga(0) + e⁻ → Ni_Ga(-1)", "centre": "neutral", "energy_released_eV": {"HSE06": 1.92, "DD-r²SCAN": 1.87, "HISS": 2.29, "r²SCAN": 1.4}, "barrier_rests_on_an_extended_curve_in": "HSE06, DD-r²SCAN, HISS and r²SCAN", "barrier_on_the_curves_eV": {"HSE06": "over 2.5", "DD-r²SCAN": "over 2.5", "HISS": "over 2.5"}, "Marcus's_barrier_eV": {"HSE06": "over 2.5", "DD-r²SCAN": "over 2.5", "HISS": "over 2.5", "r²SCAN": "over 2.5"}, "emitted_light_eV": {"HSE06": 1.74, "DD-r²SCAN": 1.7, "HISS": 2.14, "r²SCAN": 1.25}, "its_width_at_0_K_eV": {"HSE06": 0.15, "DD-r²SCAN": 0.15, "r²SCAN": 0.14}, "absorbed_light_that_frees_the_carrier_eV": {"HSE06": 2.09, "DD-r²SCAN": 2.03, "HISS": 2.47, "r²SCAN": 1.54}, "doubts_on_the_cross_section": "In HSE06 the capture releases over three times its relaxation energy, where one vibration gives far too little, and other routes usually take over.", "direct_multiphonon_cross_section_at_300_K_cm²": {"HSE06": "under 1e-24", "DD-r²SCAN": "under 1e-24", "HISS": "under 1e-24", "r²SCAN": "under 1e-24"}, "in_HSE06": {"coupling_eV_per_u½Å": 0.0082, "coupling_taken_at": "Ni_Ga(-1)", "Sommerfeld_factor_at_300_K": 1.0}}, "hole_capture": {"reaction": "Ni_Ga(-1) + h⁺ → Ni_Ga(0)", "centre": "attractive", "energy_released_eV": {"HSE06": 0.34, "DD-r²SCAN": 0.48, "HISS": 0.25, "r²SCAN": 0.45}, "barrier_rests_on_an_extended_curve_in": "HSE06, DD-r²SCAN, HISS and r²SCAN", "barrier_on_the_curves_eV": {"HSE06": 0.05, "HISS": 0.01}, "Marcus's_barrier_eV": {"HSE06": 0.04, "DD-r²SCAN": 0.15, "HISS": 0.01, "r²SCAN": 0.15}, "emitted_light_eV": {"HSE06": 0.17, "DD-r²SCAN": 0.32, "HISS": 0.07, "r²SCAN": 0.3}, "its_width_at_0_K_eV": {"DD-r²SCAN": 0.14, "r²SCAN": 0.13}, "absorbed_light_that_frees_the_carrier_eV": {"HSE06": 0.52, "DD-r²SCAN": 0.66, "HISS": 0.4, "r²SCAN": 0.6}, "direct_multiphonon_cross_section_at_300_K_cm²": {"HSE06": 2.1e-14, "DD-r²SCAN": 5.4e-16, "HISS": 5.3e-14, "r²SCAN": 5.1e-16}, "its_range_among_the_hybrids_in_decades": 2.0, "in_HSE06": {"coupling_eV_per_u½Å": 0.013, "coupling_taken_at": "Ni_Ga(0)", "Sommerfeld_factor_at_300_K": 6.8, "coefficient_at_300_K_cm³_per_s": 3e-07, "cross_section_cm²": {"150 K": 2e-14, "450 K": 1.9e-14}, "its_activation_energy_near_300_K_eV": 0.0}}, "agreement_between_methods": {"the_level_lies": {"in the gap's lower half": "HSE06, DD-r²SCAN, HISS and r²SCAN"}, "the_lower_barrier_on_the_curves_is": {"the hole's": "HSE06, DD-r²SCAN, HISS and r²SCAN"}, "the_electron's_capture_is": {"inverted": "HSE06, DD-r²SCAN, HISS and r²SCAN"}, "the_hole's_capture_is": {"inverted": "HSE06, DD-r²SCAN, HISS and r²SCAN"}, "range_of_λ_among_the_hybrids_as_percent_of_its_mean": 6}, "atoms_in_HSE06": {"orbital_that_takes_the_carrier": "By Löwdin's projections at x = 0.5 and one k-point, which can make like atoms differ, it has 53% on Ni1 (mostly d) and 21% on P1 (mostly p), and 2% on the half of the atoms that is furthest from the defect.", "bonds_and_near_distances_that_change_most_Å_from_0_to_-1": ["Ga4–P1 2.367 → 2.331", "P1–Ga6 2.367 → 2.332", "P1–Ga5 2.367 → 2.332", "P1–Ni1 2.277 → 2.312", "Ga2–P3 2.367 → 2.334", "Ga1–P4 2.367 → 2.334"], "columns": "atom | place at x = 0, in Å from the defect's middle | move to x = 1, in Å | moments at x = 0 and 1, in μB | Bader charges likewise", "nearest_atoms": ["Ni1 | 0.00 0.00 0.00 | -0.06 0.06 -0.07 | 1.52 1.48 | 0.48 0.56", "P1 | -1.31 1.31 -1.31 | -0.08 0.09 -0.08 | 0.17 0.03 | -0.86 -0.97", "P2 | 1.31 1.33 1.31 | 0.01 -0.04 0.01 | 0.20 0.08 | -0.85 -0.89", "P3 | 1.31 -1.31 -1.33 | 0.01 -0.01 0.04 | 0.20 0.08 | -0.85 -0.89", "P4 | -1.33 -1.31 1.31 | 0.04 -0.01 0.01 | 0.20 0.08 | -0.84 -0.89", "Ga1 | -0.01 -2.70 2.70 | -0.01 0.00 0.00 | 0.02 0.00 | 0.96 0.96", "Ga2 | 2.70 -2.70 -0.01 | 0.01 -0.01 -0.01 | 0.02 0.00 | 0.96 0.96", "Ga3 | -2.72 0.01 2.70 | 0.03 -0.03 -0.02 | 0.02 0.01 | 0.96 0.96", "Ga4 | -2.71 2.71 -0.02 | -0.03 0.03 -0.02 | 0.02 0.01 | 0.96 0.97", "Ga5 | -2.71 0.02 -2.71 | -0.02 0.02 -0.02 | 0.02 0.01 | 0.96 0.97", "Ga6 | -0.01 2.71 -2.71 | -0.02 0.02 -0.02 | 0.02 0.01 | 0.96 0.97"]}, "curves_in_HSE06": {"columns": "x | Q in u½Å | the cell's energy in eV above its own minimum, of Ni_Ga(0) | of Ni_Ga(-1). Brackets mark a point that the curve leaves out, as one charge's electrons are changing their state there or before it, and a dash one that wasn't obtained.", "points": ["-4.39 | -8.08 | 2.577 | –", "-3.17 | -5.84 | 1.388 | –", "-2.05 | -3.79 | 0.595 | –", "-0.99 | -1.82 | 0.139 | (0.401)", "0.00 | 0.00 | 0.000 | 0.156", "0.25 | 0.46 | 0.009 | 0.088", "0.50 | 0.92 | 0.036 | 0.039", "0.75 | 1.38 | 0.081 | 0.010", "1.00 | 1.84 | 0.144 | 0.000", "1.94 | 3.58 | (0.463) | 0.141", "2.95 | 5.44 | – | 0.598", "3.99 | 7.35 | – | 1.394", "5.10 | 9.40 | – | 2.588"]}, "host_crystal": {"primitive_cell_Å": ["2.7260 -2.7260 0.0000", "-2.7260 0.0000 -2.7260", "2.7260 2.7260 0.0000"], "supercell_matrix": [[-3, -6, -3], [-3, 0, 3], [-3, 0, -3]], "nearest_image_Å": 16.4, "means_over_directions_in_r²SCAN": {"optical_permittivity": 9.38, "static_permittivity": 11.4, "mean_longitudinal_optical_phonon_meV": 49}, "masses_of_one_band_and_valley_in_HSE06": {"electron": {"density_of_states": 0.38, "harmonic_mean": 0.3}, "hole": {"density_of_states": 0.66, "harmonic_mean": 0.23}}}, "notes_on_the_results": {"notes_with_values_in_HSE06_unless_they_name_another_method": ["In HISS the carrier changes its orbital on the defect between the minima. The curves keep to one orbital, so barriers beyond that change are less sure.", "In HISS a second electron changes its orbital between the two states, so a real capture probably passes through an excited state.", "In this host bonds that should be equal can come out slightly unequal. "]}, "run_times": ["HSE06 relaxation and search for lower electronic states in our DFT code, 3 runs (216 atoms): 49 to 84 s each on one H100.", "HSE06 in our DFT code: both charges' relaxations, the points of both curves, and the searches for lower electronic states (216 atoms): 564 s on one H100.", "HSE06 relaxation of the perfect supercell, and band edges in the primitive cell, in our DFT code (216 atoms): 11 s on one H200.", "HSE06 electron–phonon couplings with the band edges in our DFT code (216 atoms): 504 s on one H100.", "DD-r²SCAN in our DFT code: both charges' relaxations, the points of both curves, and the searches for lower electronic states (216 atoms): 706 s on one H100.", "DD-r²SCAN relaxation of the perfect supercell, and band edges in the primitive cell, in our DFT code (216 atoms): 17 s on one H200.", "HISS in our DFT code: both charges' relaxations, the points of both curves, and the searches for lower electronic states (216 atoms): 692 s on one H100.", "HISS relaxation of the perfect supercell, and band edges in the primitive cell, in our DFT code (216 atoms): 25 s on one H200.", "r²SCAN in our DFT code: both charges' relaxations, the points of both curves, and the searches for lower electronic states (216 atoms): 3,535 s on 32 vCPUs (AMD EPYC 9755).", "r²SCAN relaxation of the perfect supercell, and band edges in the primitive cell, in our DFT code (216 atoms): 124 s on 32 vCPUs (Intel Xeon)."]}